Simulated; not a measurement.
{"formula": "ZnFeSnO4", "space_group": "Imma", "property": "quasiparticle band gap", "method": {"name": "G₀W₀ from r²SCAN, without phonons or spin–orbit coupling", "program": "VASP 6.6.1", "known_error": "In our tests on 16 magnetic insulators of 3d metals, G₀W₀ from r²SCAN missed the measured gap, mostly an optical one, by 0.35 eV on average and by 1.1 at worst, and was usually too narrow, but in one more, which r²SCAN leaves nearly without a gap, it was 2.3 eV too narrow."}, "notes": ["The remaining notes are on the crystal's structure and ground state.", "In our tests on oxides, the gap in r²SCAN with a U missed measured ones by 0.5 eV on average, and was about as often too wide as too narrow.", "r²SCAN+U can choose the wrong magnetic order, or give one to a crystal that really has none."], "caution": "The crystal's structure or ground state is in some doubt; see the notes after the results.", "values": {"band_gap_eV": null}, "structure": {"cell": {"a": 5.964, "b": 6.271, "c": 8.805}, "sites": [["Zn", "4e", 0, 0.25, 0.6419], ["Fe", "4c", 0.25, 0.25, 0.25], ["Sn", "4a", 0, 0, 0], ["O", "8h", 0, 0.0118, 0.232], ["O", "8i", 0.2343, 0.25, 0.0005]], "relaxed_in": "r²SCAN+U (U = 2.5 eV on Fe)", "starting_structure": "a calculated one from the Alexandria database"}, "ground_state": {"method": "r²SCAN+U", "program": "our DFT code", "energy_above_hull_meV_per_atom": 1, "band_gap_eV": 0.46, "band_gap_with_spin_orbit_eV": 0.46, "magnetic_order": "antiferromagnetic"}, "notes_on_the_results": {"notes": ["G₀W₀ gives no result, since VASP's run in r²SCAN ended with no gap, and so would screen the crystal as a metal.", "The remaining notes are on the crystal's structure and ground state.", "The lowest calculated mixture of competing phases rests on the fitted energy of Fe, with which that metal's compounds are usually off by 0.1 eV for each of its atoms, and seldom by over 0.3. Alloys and other metal-rich compounds of Fe are left out in r²SCAN+U, and one of them might lower the mixture."]}, "run_times": {"this_property": ["VASP, ground state for G₀W₀, unfinished (28 atoms, 2 k-points): 5.8 min on 16 vCPUs (Intel Xeon)."]}}